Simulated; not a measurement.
{"formula": "Sr3In4Sn4", "space_group": "Immm", "property": "orbital make-up of the electronic states", "method": {"name": "r²SCAN, with Löwdin's projections of the states", "program": "our DFT code", "known_error": "In our tests on 61 crystals, our DFT code and VASP agreed within 0.05 eV on a centre and 1 point on a share nine times in ten, but another choice of orbitals often changes a share by 10 to 60% of itself, and typically moves a centre by 0.1 eV, or by 0.3 for an early metal's d and 0.7 for a metal's p."}, "notes": ["Our DFT code projects the states on free atoms' orbitals, made orthogonal by Löwdin's method, and our own script averages over energy, so counts and shares are approximate.", "A shell's centre is the mean energy of the middle 80% of its filled states, over all its element's atoms, and its marks are the means around their 10% and 90% points. Its count includes its share of the bonds, so a formally empty shell has one too.", "Energies are from the Fermi level, and states are counted down to −17 eV. A shell may have gaps between its marks, so its centre is a mean and needn't be a level. Weight in a distant band can pull a mark far out, and the centre too.", "Densities of states are of both spins, and are converged to about 5%, except beside narrow peaks and in dips. Those at the Fermi level are averaged over about 0.1 eV, so beside a steep edge they take in its tail.", "The rest of the states lies in shells that aren't named, such as most elements' outer s, or in no orbital, as between the atoms. Most metals' empty p shells aren't projected on, so their neighbours' counts and shares take in part of that weight.", "The empty d shell of Sr is projected on for the shares, and not for the counts.", "The d shell of Sr is wide enough to take in part of the neighbours' states, so its weight at the Fermi level can be too high.", "These states are calculated without spin–orbit coupling, which would split In 5p and Sn 5p.", "The remaining notes are on the crystal's structure and ground state.", "r²SCAN puts grey tin, the reference for Sn, about 0.1 eV per atom too far below white tin, the metal (against the real difference in Mehl et al., arXiv:2010.07168). So a metal's formation energy can be about 0.1 eV too high for each Sn atom, as our fit to measured intermetallics also finds, with a wide scatter. That changes its energy above the hull only where elemental Sn is a competing phase."], "values": {"filled_shells": {"In 5s": {"electrons_per_atom": 1.4, "centre_eV": -5.14, "lower_mark_eV": -8.9, "upper_mark_eV": -0.8}, "In 5p": {"electrons_per_atom": 2.0, "centre_eV": -3.4, "lower_mark_eV": -8.2, "upper_mark_eV": -0.6}, "Sn 5s": {"electrons_per_atom": 1.5, "centre_eV": -7.22, "lower_mark_eV": -9.2, "upper_mark_eV": -2.4}, "Sn 5p": {"electrons_per_atom": 3.1, "centre_eV": -2.53, "lower_mark_eV": -6.0, "upper_mark_eV": -0.7}}, "states_at_the_fermi_level_per_eV_per_atom": 0.36, "mean_states_per_eV_per_atom_in_ranges_from_the_fermi_level": {"−1.5 to 0 eV": 0.45, "−0.3 to 0 eV": 0.41, "0 to 0.3 eV": 0.31, "0 to 1.5 eV": 0.48}, "shares_at_the_fermi_level_percent": {"Sn 5p": 29, "In 5p": 25, "Sr 4d": 19, "In 5s": 14, "Sn 5s": 7, "the rest": 5}, "states_at_the_fermi_level_per_eV_per_atom_of_its_element": {"Sr 4d": 0.25, "In 5s": 0.14, "In 5p": 0.25, "Sn 5s": 0.072, "Sn 5p": 0.29}}, "structure": {"cell": {"a": 5.13, "b": 8.057, "c": 16.453}, "sites": [["Sr", "2a", 0, 0, 0], ["Sr", "4j", 0.5, 0, 0.377], ["In", "8l", 0, 0.299, 0.3276], ["Sn", "4h", 0, 0.185, 0.5], ["Sn", "4i", 0, 0, 0.2127]], "relaxed_in": "r²SCAN", "starting_structure": "a calculated one from the Alexandria database"}, "ground_state": {"method": "r²SCAN", "program": "our DFT code", "energy_above_hull_meV_per_atom": 60, "magnetic_order": "none"}, "notes_on_the_results": {"notes": ["Within 1.5 eV of the Fermi level the density of states, per eV and atom and averaged over about 0.1 eV, is highest (0.69) at +0.80 eV. Within 1.5 eV of the Fermi level it is lowest (0.29) at +0.15 eV."]}, "run_times": {"this_property": ["Our DFT code, r²SCAN single point with density of states, 2 runs (11 atoms, 7×7×7 k-mesh, 14×14×14 k-mesh for the density of states): 73 to 80 s each on 16 vCPUs (AMD EPYC).", "Of these, the runs added for the analysis of the shells (methods run: r²SCAN) used 19 vCPU-minutes.", "Of these, the runs added for the analysis of the Fermi level (methods run: r²SCAN) used 21 vCPU-minutes.", "A calculation may also rest on runs that weren't added for it."]}}